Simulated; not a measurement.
{"formula": "Rb3CrF7", "space_group": "P4/mbm", "property": "band gap and magnetic moments under pressure", "method": {"name": "r²SCAN+U (U = 1 eV on Cr), from cells of slightly less and more volume with the shape and atoms relaxed, at 0 K", "program": "dft", "known_error": "In our tests of r²SCAN on nine mostly stiff crystals without moments, the gap's dE/d ln V was on average 1.0 eV from the measured one and its dE/dP 7 meV per GPa, though a soft crystal's error per GPa can be many times that, and those tests say nothing of a magnet's slopes."}, "notes": ["The remaining notes are on the crystal's structure and ground state.", "In our tests on five chlorides and bromides, the gap in r²SCAN with a U was up to 1.5 eV too narrow. We have tested no fluoride, whose gap may be several eV too narrow.", "r²SCAN+U can choose the wrong magnetic order, or give one to a crystal that really has none."], "caution": "Some of these results are doubtful; see the notes after them.", "values": {"gap_slope_with_pressure_meV_per_GPa": -9.9, "gap_slope_with_log_volume_eV": 0.29, "least_direct_gap_slope_with_log_volume_eV": 0.29, "log_moment_slope_with_log_volume": 0.03, "hydrostatic_bulk_modulus_GPa": 29.5}, "structure": {"cell": {"a": 8.054, "c": 5.835}, "sites": [["Rb", "2a", 0, 0, 0], ["Rb", "4h", 0.1909, 0.6909, 0.5], ["Cr", "2d", 0, 0.5, 0], ["F", "2b", 0, 0, 0.5], ["F", "4g", 0.1632, 0.6632, 0], ["F", "8k", 0.3891, 0.8891, 0.2222]], "relaxed_in": "r²SCAN+U (U = 1 eV on Cr)", "starting_structure": "a measured one from the Crystallography Open Database"}, "ground_state": {"method": "r²SCAN+U", "program": "dft", "energy_above_hull_meV_per_atom": 2, "band_gap_eV": 1.04, "magnetic_order": "antiferromagnetic", "kind_of_order_is_decided_in_this_method": false}, "notes_on_the_results": {"notes": ["With 2% less and more volume (steps of 0.02 in ln V), and the shape and atoms relaxed, in the same magnetic order, the pressure changes by +0.62 and −0.56 GPa, which is a bulk modulus of 29.5 GPa. Each 1% of volume changes a by 0.41% and c by 0.19%.", "The r²SCAN+U gap changes by −7 meV when squeezed and by +5 meV when stretched, so dE/d ln V is 0.29 eV and dE/dP is −9.9 meV per GPa.", "The gap stays direct, so the least direct gap has nearly the same slope.", "The integral of the spin density's size, which is 0.21 μB per atom, changes by −0.06% when squeezed and by +0.06% when stretched, so d ln m/d ln V is 0.03.", "A slope of under 1 eV in the volume is within the method's error, so even its sign is unsure.", "The remaining notes are on the crystal's structure and ground state.", "The magnetic order is undecided, since the lowest states are too close to rank with confidence."]}, "run_times": {"this_property": ["r²SCAN+U relaxation in a fixed cell, 5 runs (22 atoms, 175 k-points, spin-polarised): from 26 s (1 step) to 57 s (4 steps) on 16 vCPUs (AMD EPYC), summing to 3.1 min.", "r²SCAN+U single point with band energies, 3 runs (22 atoms, 175 k-points, bands at 24 k-points, spin-polarised): 22 to 29 s each on 16 vCPUs (AMD EPYC), summing to 75 s.", "Together these used 70 vCPU-minutes."]}}